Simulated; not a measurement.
{"formula": "Ba3SrNb2O9", "space_group": "P6_3/m", "property": "electronic permittivity and Born charges", "method": {"name": "HSE06 perturbation theory, with the ions held, on the structure from r²SCAN", "program": "dft", "known_error": "In our tests of HSE06 on 19 crystals without moments, the electronic permittivity was typically 2% from the measured one, and at worst 35% too low."}, "notes": ["The indices and the reflectance, at normal incidence, hold well below the gap and above the vibrations, and the polarisability is by Clausius and Mossotti's relation. A single permittivity is a mean over directions, and the single index and the reflectance follow from the mean electronic permittivity. The principal indices are listed lowest first, and the birefringence is their spread.", "Tensors have x along a and y in the plane of a and b, and a Born tensor is that of the atom at its site's listed position, with a row for each direction of the field. An element's sites are numbered in the structure's order.", "The structure's stability wasn't tested in HSE06.", "The remaining notes are on the crystal's structure and ground state.", "In a wide-gap oxide of Ti, V, Nb, Ta, Mo or W, the gap in r²SCAN is typically 0 to 15% below the measured edge of absorption, by our tests."], "values": {"electronic_permittivity": 3.65, "refractive_index": 1.91, "principal_refractive_indices": [1.847, 1.94, 1.94], "birefringence": 0.093, "reflectance_below_the_gap": 0.098, "electronic_polarisability_Å3_per_formula_unit": 27.7, "electronic_permittivity_tensor": [[3.76, 0, 0], [0, 3.76, 0], [0, 0, 3.41]], "born_charges_e": [{"site": "Ba1", "mean": 2.64, "tensor": [[3.04, 0.01, 0], [-0.01, 3.04, 0], [0, 0, 1.83]]}, {"site": "Ba2", "mean": 2.76, "tensor": [[3.02, -0.12, 0], [0.12, 3.02, 0], [0, 0, 2.26]]}, {"site": "Sr", "mean": 3.07, "tensor": [[2.83, 0.2, 0], [-0.2, 2.83, 0], [0, 0, 3.56]]}, {"site": "Nb", "mean": 5.1, "tensor": [[5.29, 0.08, 0], [-0.08, 5.29, 0], [0, 0, 4.71]]}, {"site": "O1", "mean": -2.41, "tensor": [[-1.75, -0.26, 0], [-0.25, -3.03, 0], [0, 0, -2.44]]}, {"site": "O2", "mean": -2.37, "tensor": [[-1.81, -0.45, -0.15], [-0.41, -3.3, -0.94], [-0.13, -1.04, -2.0]]}]}, "structure": {"cell": {"a": 6.077, "c": 15.499}, "sites": [["Ba", "2a", 0, 0, 0.25], ["Ba", "4f", "1/3", "2/3", 0.122], ["Sr", "2b", 0, 0, 0], ["Nb", "4f", "1/3", "2/3", 0.654], ["O", "6h", 0.4754, 0.0425, 0.25], ["O", "12i", 0.1156, 0.354, 0.5993]], "relaxed_in": "r²SCAN", "starting_structure": "a measured one from the Crystallography Open Database"}, "ground_state": {"method": "r²SCAN", "program": "dft", "energy_above_hull_meV_per_atom": 0, "magnetic_order": "none"}, "run_times": {"this_property": ["HSE06 single point (30 atoms, 9 k-points): 14 s on 16 vCPUs (AMD EPYC).", "HSE06 DFPT permittivity and Born charges with their ground state (30 atoms, 9 k-points): 5.0 min on 32 vCPUs (AMD EPYC).", "Together these used 2.8 vCPU-hours."]}}